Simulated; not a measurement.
{"formula": "MnCrVS4", "space_group": "Cm", "property": "magnetic ground state among collinear orders", "method": {"name": "r²SCAN", "program": "dft", "known_error": "On metals of V to Ni other than oxides and halides in our tests, it told rightly whether a magnet has a net moment or is an antiferromagnet in 82 of 96, made strong magnets' net moments 14% too large on average, and gave moments to 13 of 22 that have no magnetic order. Its competing phases and elements may have used any of our builds. Put on one zero, their energies agreed within 0.13 meV per atom in nine of ten, but about one magnetic run in fifty ended in another state."}, "notes": ["The moments are spins alone, and a site's is that within a sphere whose radius is about 0.4 of its atom's shortest bond.", "A label such as S2 counts that element's sites, in the structure's order.", "Plain r²SCAN's moments in the antiferromagnetic metals that we tested were about right where the measured ones are large, but 1 to 2 μB too high where those are about 2 μB or less. Plain r²SCAN also gives moments, small or large, to many metals that have no magnetic order."], "caution": "Some of these results are doubtful; see the notes after them.", "values": {"magnetic_order": "antiferromagnetic", "kind_of_order_is_decided_in_this_method": true, "net_moment_μB_per_formula_unit": 0.0, "site_moments_μB": {"Mn": [3.68, -3.68], "Cr": [2.61, -2.61], "V": [1.99, -1.99], "S2": [0.04, -0.04], "S3": [0.04, -0.04]}, "list_of_orders": [{"order": "spins opposed in all of the Mn–V pairs at 3.04 Å, all of the Cr–V pairs at 3.05 Å, all of the Cr–Mn pairs at 3.36 Å, none of the Mn–V pairs at 4.38 Å, all at 4.66 Å, all of the Cr–V pairs at 4.66 Å and none of the Cr–Mn pairs at 5.28 Å", "energy_meV_per_magnetic_atom": -24}, {"order": "the ground state's order (spins opposed in all of the Mn–V pairs at 3.04 Å, all of the Cr–V pairs at 3.05 Å, half of the Cr–Mn pairs at 3.36 Å, half of the Mn–V pairs at 4.38 Å, none at 4.66 Å, none of the Cr–V pairs at 4.66 Å and none of the Cr–Mn pairs at 5.28 Å)", "energy_meV_per_magnetic_atom": -19.6}, {"order": "spins opposed in all of the Mn–V pairs at 3.04 Å, all of the Cr–V pairs at 3.05 Å, half of the Cr–Mn pairs at 3.36 Å, half of the Mn–V pairs at 4.38 Å, none at 4.66 Å, none of the Cr–V pairs at 4.66 Å and all of the Cr–Mn pairs at 5.28 Å", "energy_meV_per_magnetic_atom": -10.6}, {"order": "parallel spins", "energy_meV_per_magnetic_atom": 0}, {"order": "Cr opposed to Mn and V (spins opposed in none of the Mn–V pairs at 3.04 Å, all of the Cr–V pairs at 3.05 Å, all of the Cr–Mn pairs at 3.36 Å, none of the Mn–V pairs at 4.38 Å, none at 4.66 Å, all of the Cr–V pairs at 4.66 Å and all of the Cr–Mn pairs at 5.28 Å)", "energy_meV_per_magnetic_atom": 0.1}, {"order": "Cr and V opposed to Mn (spins opposed in all of the Mn–V pairs at 3.04 Å, none of the Cr–V pairs at 3.05 Å, all of the Cr–Mn pairs at 3.36 Å, all of the Mn–V pairs at 4.38 Å, all at 4.66 Å, none of the Cr–V pairs at 4.66 Å and all of the Cr–Mn pairs at 5.28 Å)", "energy_meV_per_magnetic_atom": 13.3}, {"order": "Mn and Cr opposed to V (spins opposed in all of the Mn–V pairs at 3.04 Å, all of the Cr–V pairs at 3.05 Å, none of the Cr–Mn pairs at 3.36 Å, all of the Mn–V pairs at 4.38 Å, all at 4.66 Å, all of the Cr–V pairs at 4.66 Å and none of the Cr–Mn pairs at 5.28 Å)", "energy_meV_per_magnetic_atom": 13.8}]}, "structure": {"cell": {"a": 12.707, "b": 3.452, "c": 6.1, "beta": 117.37}, "sites": [["Mn", "2a", 0, 0, 0], ["Cr", "2a", 0.4785, 0, 0.4391], ["V", "2a", 0.7397, 0, 0.7146], ["S", "2a", 0.1026, 0, 0.7392], ["S", "2a", 0.3683, 0, 0.6805], ["S", "2a", 0.6149, 0, 0.2719], ["S", "2a", 0.8628, 0, 0.1707]], "relaxed_in": "r²SCAN", "starting_structure": "a calculated one from the Open Quantum Materials Database"}, "ground_state": {"method": "r²SCAN", "program": "dft", "energy_above_hull_meV_per_atom": 62}, "notes_on_the_results": {"notes": ["By their coarse meshes of k-points, the list's energies can be several meV off.", "Spins are opposed in all of the Mn–V pairs at 2.95 Å and in all of the Cr–V pairs at 2.95 Å.", "This is the lowest state found from 24 collinear starts. The list's distances and energies, per Mn or Cr or V atom, are from rougher runs with fewer k-points, on the structure relaxed from parallel spins. With the two compared states relaxed and with the full k-points, this state lies 60 meV per Mn or Cr or V atom below parallel spins. The order that is lowest in the list ends 18.6 meV per Mn or Cr or V atom above this one. The list leaves out further states, from −10.3 up.", "In its magnetic order, a distortion strains the crystal by up to 2.2% and shifts atoms by up to 0.07 Å, which is averaged out in the structure that is given. Before that averaging, Mn has 6 S at 2.34 to 2.71 Å; Cr has 6 S at 2.35 to 2.51 Å.", "The ground state's bands, in r²SCAN, touch or overlap only slightly, and that functional can close a real gap."]}}